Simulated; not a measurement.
{"title": "A matched pair for the selective deposition of HfO₂: Hf(NMe₂)₄, with SiMe₃(NMe₂) as the inhibitor, on W₂N(001) and on HfO₂", "precursor": "Hf(NMe₂)₄ [tetrakis(dimethylamido)hafnium]", "inhibitor": "SiMe₃(NMe₂) [(dimethylamino)trimethylsilane]", "co-reactant": "H₂O [water]", "series": ["Selective deposition: Hf(NMe₂)₄ [tetrakis(dimethylamido)hafnium], after SiMe₃(NMe₂) [(dimethylamino)trimethylsilane], on two surfaces. The first is each member in turn, and the second is amorphous HfO₂ with 6.7 OH per nm²"], "method": "Plane-wave PAW DFT, on periodic slabs. Learned potentials quenched any glass and proposed the poses and paths, and r²SCAN+rVV10 refined the lowest, so it gives the structures, bond lengths and charges. The other functionals' energies are single points on those structures, with hybrids only where the slab has a gap. A lower pose or path may exist, and only a few sorts of first reaction were searched. On a layer those were up to three sorts at what is left of the surface, and one attack on the inhibitor.", "known_errors": "Such calculations failed our test of whether they predict a measured selectivity. A kinetic rule, which we fixed beforehand, turned their energies into a call of growth on one surface, on the other, or with no selectivity. It was right for 22 of 50 published cases (44%), where always saying “no selectivity” is right for 25. Of the 25 selective cases it got 6 and had 3 backwards, and it called 9 of the other 25 selective. Where all the functionals agreed it was right for 19 of 38. On 24 further cases it got 11, as does that same guess. This tests the slabs, the energies and that rule together, and says nothing of any one energy's accuracy. The simpler comparisons of rates that are given here weren't tested themselves, and neither they nor the methods' agreement should be read as a forecast of whether or where a film grows. Each surface is one small, ideal patch, which is taken to stay as it is. A rate is that of the most reactive site that was found, however scarce, so a face with few such sites can seem as reactive as one with many. Steps, grain boundaries, dirt, later reactions, the precursor's decomposition in the gas and the growth of nuclei are left out, so a ratio of first steps' rates isn't a film's selectivity. This method's transition states missed our check against measurements: r²SCAN+rVV10 put 18 of 19, mostly of small molecules on silicon and metals, lower against the gas than experiments do, and was off by 0.38 eV on average (76% of their mean size, or 3.7 decades in a rate at 250 °C), and rev-vdW-DF2 by 0.30 eV (59%). A second check judged r²SCAN+rVV10's mean errors by pass marks that we fixed beforehand. Its measurements are mostly of small molecules, and its desorptions mostly of weakly bound ones, near 200 K. The 55 free-energy barriers to desorption from metals were 22% off, mostly too high, which passes, but is no better than guessing one value for all (rev-vdW-DF2 was 30% off, mostly too low, and misses). Without Au and Ag r²SCAN+rVV10's error is 32%, which would miss. The 31 on bare oxides and graphite were 18% off, which passes (rev-vdW-DF2 was 29% off, and misses). The 20 prefactors of desorption were 1.5 decades off, mostly too high, which only just passes, but is no better than guessing one value for all. The 16 free-energy barriers to a first reaction on metals were 26% off, mostly too low, which misses (rev-vdW-DF2 was 26% off, mostly too low, and misses). The 14 free-energy barriers to a layer's decomposition on metals were 51% off, mostly too high, which misses, and is no better than guessing one value for all (rev-vdW-DF2 was 50% off, and misses). The worst was four times too high, in a perfect layer that left its fragments no free site, and 3 more layers gave no value. The 10 chances that a precursor reacts at a collision were 4.2 decades off, too high in 8, which misses, and is no better than guessing one value for all (rev-vdW-DF2 was 4.0 decades off, too high in 8, and misses). About half of those references are our estimates from the dose that saturates a face, whereas the calculation is for its best site. The 12 chances that H₂ or CH₄ reacts at a collision with a metal were 1.6 decades off, too high in 12, which passes (rev-vdW-DF2 was 1.0 decades off, too high in 10, and passes). The 43 full layers' densities were 27% off, which misses. On metals the outcome was right for 42 of 43 molecules that react on heating, and 18 of 27 that leave whole, which misses. Another 5 of its slowest cases hadn't ended. No rate was checked for a precursor of Mo, Ru or Hf, on a native oxide, or for any precursor on a layer. The W₂N(001) slab isn't in its lowest form. The values here count from the slab as it was prepared, unless they say otherwise.", "definitions": "Energies are electronic ones, in eV, with no zero-point term. A binding energy, a top and a reaction energy count from the surface and the molecule apart, and are negative where they lie lower. A reaction's top is its highest saddle, or what stands in for one, and its products may lie higher still. Its barrier is that top above the whole molecule's bound state, as it's given. No barrier was searched between that state and the gas or a path's start, so the desorption barrier is taken as the binding's size. A reaction's values are those of the site where its path was followed, and its product may lie lower at another. A table of the fastest reaction's rates takes each method's own fastest at each temperature. But on a layer each reaction's way in from the gas was followed too, and gives the top where it's the harder step. A layer's loss counts from the intact layer, with any co-reactant apart. It's that of one of the better-held molecules, so a weaker one may go sooner, and the last ones later. A method that has no value for it is given r²SCAN+rVV10's in the fates. Those and the uptakes are a freshly dosed layer's, before any co-reactant. A star marks what is bound to the surface, and ·H a molecule or ligand that has taken up a hydrogen.", "rates": {"about": "Rates are by transition-state theory, from each named method's energies on r²SCAN+rVV10's structures, with a value for each temperature. The spread is the range of the methods' logarithms. rev-vdW-DF2 and optB88-vdW are close kin, so their agreement shows little. Gases are ideal, with their translation, rigid rotation, symmetry number and spin. Calculated vibrations are r²SCAN+rVV10's harmonic ones, of the whole molecule and of the surface's light atoms that it engages. A small imaginary one counts as real, and any under 50 cm⁻¹ is raised to that. Estimated vibrations come from a rule of ours, which turns a gas's rigid motions into soft vibrations and is fitted to calculated ones, so their prefactors are only typical ones. On 919 calculated states, most of them outside that fit, it misses the free energy's thermal part by 12% on average (about 13-fold in a rate at 280 °C), and by far more with bulky ligands, so it's shifted to match a like calculated state where there is one. For a bulky precursor that is bonded or reacting on an insulator's layer, that shift instead comes from fits of ours to how tightly its structure is held, made on about 4,000 calculated states. With each face left out in turn, they miss those states' thermal part by 5% on average (about threefold in a rate at 250 °C). They're less sure in the most crowded states, and at a top that is no saddle. On a conductor's layer the same fits are used, and are less sure, since they were made on insulators. They're corrected there by half of their mean miss on the clean face, for that precursor or else for others. Every site is taken to cover 0.2 nm², to match the calculated one, to ignore its neighbours and to trap each molecule that strikes it while it's empty. Desorption follows from that by detailed balance. “At once” marks a constant over kT/h, about 10¹³ s⁻¹, where this theory fails and no spread is given. A reaction's rate is how fast an unreacted site is converted for good, if that were its only reaction. A product can fall back until its by-product leaves, or until a further step uses it up, which is assumed to take a second. Only the time that a site spends unreacted is counted, so a rate can exceed that step's. A layer's group that leaves as a molecule counts as lost only once it's in the gas. An H atom that splits off an arriving molecule on a metal is assumed not to return. The rate includes the wait for a molecule, so it can't exceed the collisions, and methods that all reach that limit may still differ on the barrier. Tunnelling, other conformers and a weakly bound molecule's free gliding are left out, so the spread isn't the whole error. These are single steps on an ideal face, and not rates of growth.", "celsius": [150, 250, 350], "pressures_Pa": {"precursor": 10, "inhibitor": 100, "co-reactant": 100}}, "surfaces": {"W₂N(001)": {"is": "bare tetragonal W₂N(001), of the β-Mo₂N type", "note": "This ordered crystal is a model of the cubic phase, whose N atoms are disordered.", "work_function_eV": {"r²SCAN+rVV10": 3.89}}, "HfO₂": {"is": "amorphous HfO₂ with 6.7 OH per nm²", "note": "This is one patch of 1.2 nm² of one glass, whose sites differ from each other and from other patches'.", "slab's_band_edges_from_the_vacuum_eV": {"r²SCAN+rVV10": {"highest_filled": -5.69, "lowest_empty": -1.4}, "HSE06-D3(BJ)": {"highest_filled": -6.39, "lowest_empty": -1.07}}}}, "precursor_on_the_clean_surfaces": {"W₂N(001)": {"cell": "1.46 nm², 96 atoms before the gas, 3×3 k-points and 510 eV", "whole_molecule": {"held_by": "3 bonds between its N and the face's W and 1 bond between its Hf and the face's W", "shortest_distances_Å": {"its N to the face's W": 2.17, "its Hf to the face's W": 3.19}, "its_most_stretched_bond": "Hf–N, by 14%", "bader_charge_of_the_bound_molecule_e": -0.41, "binding_energy_eV": {"r²SCAN+rVV10": -4.87, "rev-vdW-DF2": -4.08, "optB88-vdW": -4.13, "spread": "0.79 eV (16%)"}, "vibrations": "calculated", "desorption": {"log10_rate_constant_per_second": {"r²SCAN+rVV10": [-32.5, -21.6, -14.2], "rev-vdW-DF2": [-23.1, -14.0, -7.8], "optB88-vdW": [-23.7, -14.4, -8.2], "spread": [9.4, 7.6, 6.4]}}}, "fastest_reaction_by_r²SCAN+rVV10_at_250_C": {"equation": "Hf(NMe₂)₄ → C₈H₂₃HfN₄* + H*, by C–H scission, on the face's metal atoms", "doubts": ["Some of these results are doubtful; see the notes after them."], "sort": "scission of one of its C–H bonds on the face's metal atoms", "lengths_at_its_top_Å": {"C–H, parting": 1.53}, "bader_charge_of_the_gas's_atoms_at_its_end_e": -1.06, "reaction_energy_eV": {"r²SCAN+rVV10": -5.72, "rev-vdW-DF2": -4.8, "optB88-vdW": -4.89, "spread": "0.92 eV (16%)"}, "vibrations": "calculated", "notes_on_the_results": {"doubts": ["Its reaction energy is that of a lower form of the product, to which no way was calculated."]}}, "other_reactions": [{"equation": "Hf(NMe₂)₄ → Hf(NMe₂)₃* + NMe₂*", "doubts": ["Some of these results are doubtful; see the notes after them."], "r²SCAN+rVV10": {"reaction_energy_eV": -4.68}, "notes_on_the_results": {"doubts": ["At 250 °C its product mostly falls back.", "Its saddle is very loose, or another motion's."]}}]}, "HfO₂": {"cell": "1.19 nm², 105 atoms before the gas, 1×1 k-points and 540 eV", "doubts": ["Some of these results are doubtful; see the notes after them."], "whole_molecule": {"held_by": "1 bond between its Hf and the face's O, 1 bond between its N and the face's Hf and 1 hydrogen bond between its N and the face's H", "shortest_distances_Å": {"its Hf to the face's O": 2.13, "its N to the face's Hf": 2.33, "its N to the face's H": 1.88}, "its_most_stretched_bond": "Hf–N, by 11%", "bader_charge_of_the_bound_molecule_e": 0.07, "binding_energy_eV": {"r²SCAN+rVV10": -2.19, "rev-vdW-DF2": -1.83, "optB88-vdW": -2.14, "HSE06-D3(BJ)": -2.18, "ωB97M-V": -2.24, "spread": "0.41 eV (19%)"}, "vibrations": "calculated", "desorption": {"log10_rate_constant_per_second": {"r²SCAN+rVV10": [-2.5, 2.2, 5.5], "rev-vdW-DF2": [1.7, 5.7, 8.3], "optB88-vdW": [-1.9, 2.7, 5.9], "HSE06-D3(BJ)": [-2.4, 2.3, 5.5], "ωB97M-V": [-3.2, 1.7, 5.0], "spread": [4.9, 4.0, 3.3]}}}, "fastest_reaction_by_r²SCAN+rVV10_at_250_C": {"equation": "O–H* + Hf(NMe₂)₄ → O–Hf(NMe₂)₃* + HNMe₂", "doubts": ["Some of these results are doubtful; see the notes after them."], "sort": "exchange of its NMe₂ with the face's O–H", "lengths_at_its_top_Å": {"O–H, parting": 1.1, "H–N, forming": 1.5, "Hf–O, forming": 2.56}, "desorption_barrier_of_the_by_product_eV": {"r²SCAN+rVV10": 1.08, "rev-vdW-DF2": 0.94, "optB88-vdW": 1.08, "HSE06-D3(BJ)": 0.92, "ωB97M-V": 1.17, "spread": "0.25 eV (23%)"}, "vibrations": "calculated and estimated", "notes_on_the_results": {"doubts": ["Another proposed path, which might be lower, came to nothing in DFT."]}}, "other_reactions": [{"equation": "Hf(NMe₂)₄ → HfC₈H₂₄N₄(H)*, with what it took from the face in brackets", "no_result": "DFT followed it, but its top, its product or its rate was unsound, so its values are left out. As calculated it wasn't clearly faster than those that are given, though it might be."}, {"equation": "Hf(NMe₂)₄ → Hf(NMe₂)₃* + NMe₂*", "no_result": "DFT followed it, but its top, its product or its rate was unsound, so its values are left out. As calculated it wasn't clearly faster than those that are given, though it might be."}], "notes_on_the_results": {"doubts": ["The face has rearranged under the bound molecule, in that 1 of its Hf–O bonds parted. The binding includes that, and no barrier to it was searched for."]}}}, "inhibitor_on_the_clean_surfaces": {"HfO₂": {"cell": "1.19 nm², 105 atoms before the gas, 1×1 k-points and 540 eV", "whole_molecule": {"held_by": "1 bond between its N and the face's Hf", "shortest_distances_Å": {"its N to the face's Hf": 2.73}, "its_most_stretched_bond": "Si–N, by 4%", "bader_charge_of_the_bound_molecule_e": 0.02, "binding_energy_eV": {"r²SCAN+rVV10": -1.17, "rev-vdW-DF2": -0.89, "optB88-vdW": -1.18, "HSE06-D3(BJ)": -1.27, "ωB97M-V": -1.31, "spread": "0.42 eV (36%)"}, "vibrations": "calculated", "desorption": {"log10_prefactor_per_second_at_250_C": 19.3, "log10_rate_constant_per_second": {"r²SCAN+rVV10": [6.9, 9.3, 10.9], "rev-vdW-DF2": [10.4, 12.1, "at once"], "optB88-vdW": [6.9, 9.3, 10.9], "HSE06-D3(BJ)": [5.8, 8.4, 10.1], "ωB97M-V": [5.3, 8.0, 9.8], "spread": [5.1, 4.1, null]}}}, "fastest_reaction_by_r²SCAN+rVV10_at_250_C": {"equation": "O–H* + SiMe₃(NMe₂) → O–SiMe₃* + HNMe₂", "sort": "exchange of its NMe₂ with the face's O–H", "lengths_at_its_top_Å": {"O–H, parting": 1.67, "H–N, forming": 1.04, "Si–O, forming": 1.85}, "reaction_energy_with_the_by_product_in_the_gas_eV": {"r²SCAN+rVV10": -0.96, "rev-vdW-DF2": -0.85, "optB88-vdW": -0.94, "HSE06-D3(BJ)": -1.02, "ωB97M-V": -0.95, "spread": "0.17 eV (18%)"}, "desorption_barrier_of_the_by_product_eV": {"r²SCAN+rVV10": 0.95, "rev-vdW-DF2": 0.84, "optB88-vdW": 1.01, "HSE06-D3(BJ)": 0.97, "ωB97M-V": 0.93, "spread": "0.17 eV (18%)"}, "vibrations": "calculated", "log10_prefactor_per_second_at_250_C": 11.8}, "other_reactions": [{"equation": "SiMe₃(NMe₂) → SiMe₃* + NMe₂*, with further changes of bonds", "doubts": ["Some of these results are doubtful; see the notes after them."], "notes_on_the_results": {"doubts": ["Bonds other than its own changed too, and the energies include that.", "Its reaction energy is that of a lower form of the product, to which no way was calculated."]}}]}}, "inhibitor_layers": {"W₂N(001)": {"form": "a layer of SiC₅H₁₄N from SiMe₃(NMe₂), held by C–W and N–W bonds (SiMe₃(NMe₂) → SiC₅H₁₄N* + ½ H₂)", "molecules_in_the_cell": 3, "molecules_per_nm2": 2.0, "height_Å": 5.2, "bonds_to_the_face": {"C–W": {"for_each_molecule": 1.0, "mean_Å": 2.22}, "N–W": {"for_each_molecule": 1.0, "mean_Å": 2.37}}, "share_of_the_face_hidden_from_above": 0.82, "widest_opening_from_above_Å": 3.2, "widest_opening_with_one_missing_Å": 4.8, "energy_of_adding_the_first_eV": {"r²SCAN+rVV10": -2.16, "rev-vdW-DF2": -1.74, "optB88-vdW": -1.8, "spread": "0.42 eV (19%)"}, "loss_by_heat": {"equation": "C₅H₁₄NSi* → CH₂* + C₄H₁₂NSi*", "doubts": ["Only the scission of one of each molecule's Si–C bonds was searched. Its other bonds may part far sooner.", "Some of these results are doubtful; see the notes after them."], "reaction_energy_eV": {"r²SCAN+rVV10": 0.77, "rev-vdW-DF2": 0.75, "optB88-vdW": 0.79, "spread": "0.04 eV (5%)"}, "vibrations": "calculated and estimated", "log10_rate_of_crossing_its_top_per_molecule_per_second": {"r²SCAN+rVV10": [-2.4, 0.5, 2.6], "rev-vdW-DF2": [-2.0, 0.9, 2.9], "optB88-vdW": [-3.2, -0.1, 2.0], "spread": [1.2, 1.0, 0.9]}, "notes_on_the_results": {"doubts": ["By r²SCAN+rVV10 at 250 °C its product mostly falls back, so its rate of crossing is an upper limit on its decomposing by this path.", "Its saddle is DFT's version of a proposed path's top, and wasn't joined to the reactants and the product, so a higher one may lie on the way.", "In C₅H₁₄NSi* → CH₂* + C₄H₁₂NSi* nothing was followed to the gas. Its products were reached by no joined path, and may still lie far above their lowest places. So the molecule may decompose nearly as fast as it crosses that top."]}}}, "HfO₂": {"height_Å": 3.5, "bonds_to_the_face": {"Si–O": {"for_each_molecule": 1.0, "mean_Å": 1.66}}, "share_of_the_face_hidden_from_above": 0.76, "widest_opening_from_above_Å": 3.5, "widest_opening_with_one_missing_Å": 5.1, "face's_protons_left_in_the_cell": {"O–H": 5}, "energy_of_adding_the_first_eV": {"r²SCAN+rVV10": -1.02, "rev-vdW-DF2": -0.89, "optB88-vdW": -1.01, "HSE06-D3(BJ)": -1.08, "ωB97M-V": -1.03, "spread": "0.19 eV (19%)"}, "loss_by_heat": {"equation": "C₃H₉OSi* + H* → C₃H₁₀OSi", "note": "In r²SCAN+rVV10 its top is crossed far faster than this, and the rate is set by the escape of what leaves.", "reaction_energy_with_the_by_product_adsorbed_eV": {"r²SCAN+rVV10": 0.79, "rev-vdW-DF2": 0.72, "optB88-vdW": 0.72, "HSE06-D3(BJ)": 0.78, "ωB97M-V": 0.82, "spread": "0.10 eV (13%)"}, "reaction_energy_with_the_by_product_in_the_gas_eV": {"r²SCAN+rVV10": 2.28, "rev-vdW-DF2": 2.02, "optB88-vdW": 2.25, "HSE06-D3(BJ)": 2.31, "ωB97M-V": 2.36, "spread": "0.34 eV (15%)"}, "vibrations": "calculated", "log10_rate_per_molecule_per_second": {"r²SCAN+rVV10": [-7.8, -2.8, 0.5], "rev-vdW-DF2": [-4.7, -0.3, 2.6], "optB88-vdW": [-7.4, 0.8], "HSE06-D3(BJ)": [-8.2, -3.1, 0.3], "ωB97M-V": [-8.7, -3.6, -0.1]}}, "loss_by_H₂O": {"equation": "C₃H₉OSi* + H₂O → C₃H₁₀OSi + OH*", "reaction_energy_with_the_by_product_in_the_gas_eV": {"r²SCAN+rVV10": 0.47, "rev-vdW-DF2": 0.45, "optB88-vdW": 0.6, "HSE06-D3(BJ)": 0.62, "ωB97M-V": 0.55, "spread": "0.17 eV (36%)"}, "vibrations": "calculated", "log10_rate_per_molecule_per_second": {"r²SCAN+rVV10": [0.6, 1.0, 1.1], "rev-vdW-DF2": [0.1, 0.3, 0.5], "optB88-vdW": [0.1, 0.5, 0.7], "HSE06-D3(BJ)": [-0.7, -0.3, 0.0], "ωB97M-V": [-0.4, 0.3, 0.5], "spread": [1.3, 1.3, 1.1]}}}}, "precursor_on_a_full_layer": {"W₂N(001)": {"note": "These take the layer as given, though r²SCAN+rVV10 doesn't show it to stay at 250 or 350 °C.", "cell": "1.46 nm², with 159 atoms in the slab and its layer, 2×2 k-points and a cutoff of 510 eV", "whole_molecule": {"held_by": "no bond or hydrogen bond, going by distances", "shortest_distances_Å": {"its H to the face's W": 2.31}, "height_of_its_Hf_above_the_undisturbed_layer's_highest_heavy_atom_Å": 1.3, "bader_charge_of_the_bound_molecule_e": -0.02, "binding_energy_eV": {"r²SCAN+rVV10": -1.08, "rev-vdW-DF2": -0.86, "optB88-vdW": -1.23, "spread": "0.37 eV (34%)"}, "vibrations": "estimated", "desorption": {"log10_prefactor_per_second_at_250_C": 19.1, "log10_rate_constant_per_second": {"r²SCAN+rVV10": [7.6, 9.8, 11.3], "rev-vdW-DF2": [10.2, 11.9, 13.1], "optB88-vdW": [5.8, 8.4, 10.1], "spread": [4.4, 3.5, 3.0]}}}, "fastest_reaction_by_r²SCAN+rVV10_at_250_C": {"equation": "Hf(NMe₂)₄ → C₈H₂₃HfN₄* + H*, by C–H scission, on the face's metal atoms", "doubts": ["Some of these results are doubtful; see the notes after them."], "sort": "scission of one of its C–H bonds on the face's metal atoms", "lengths_at_its_top_Å": {"C–H, parting": 1.52}, "reaction_energy_eV": {"r²SCAN+rVV10": -1.66, "rev-vdW-DF2": -1.19, "optB88-vdW": -1.55, "spread": "0.47 eV (28%)"}, "vibrations": "estimated", "log10_prefactor_per_second_at_250_C": 11.0, "notes_on_the_results": {"doubts": ["By r²SCAN+rVV10 at 250 °C its H could return within a second, so its rate holds only if that H is carried off."]}}}, "HfO₂": {"note": "These take the layer as given, though r²SCAN+rVV10 doesn't show it to stay at 350 °C.", "cell": "1.19 nm², with 141 atoms in the slab and its layer, 1×1 k-points and a cutoff of 540 eV", "not_searched": ["The clean face's reaction Hf(NMe₂)₄ → Hf(NMe₂)₃* + NMe₂* wasn't searched here."], "whole_molecule": {"held_by": "no bond or hydrogen bond, going by distances", "shortest_distances_Å": {"its N to an inhibitor's H": 2.48}, "height_of_its_Hf_above_the_undisturbed_layer's_highest_heavy_atom_Å": 0.6, "bader_charge_of_the_bound_molecule_e": 0.01, "binding_energy_eV": {"r²SCAN+rVV10": -0.94, "rev-vdW-DF2": -0.76, "optB88-vdW": -1.22, "HSE06-D3(BJ)": -1.06, "ωB97M-V": -1.1, "spread": "0.46 eV (49%)"}, "vibrations": "estimated", "desorption": {"log10_prefactor_per_second_at_250_C": 19.1, "log10_rate_constant_per_second": {"r²SCAN+rVV10": [9.2, 11.1, 12.4], "rev-vdW-DF2": [11.4, 12.9, "at once"], "optB88-vdW": [5.9, 8.5, 10.1], "HSE06-D3(BJ)": [7.8, 10.0, 11.4], "ωB97M-V": [7.3, 9.6, 11.1], "spread": [5.5, 4.4, null]}}}, "fastest_reaction_by_r²SCAN+rVV10_at_250_C": {"equation": "Hf(NMe₂)₄ → HfC₈H₂₄N₄(H)*, with what it took from the face in brackets", "doubts": ["Some of these results are doubtful; see the notes after them."], "sort": "a reaction in which the face's O–H bond parts", "lengths_at_its_top_Å": {"O–H, parting": 1.2, "N–H, forming": 1.34}, "reaction_energy_eV": {"r²SCAN+rVV10": -0.79, "rev-vdW-DF2": -0.58, "optB88-vdW": -1.09, "HSE06-D3(BJ)": -0.82, "ωB97M-V": -0.91, "spread": "0.51 eV (65%)"}, "vibrations": "calculated and estimated", "log10_prefactor_per_second_at_250_C": 10.8, "notes_on_the_results": {"doubts": ["By r²SCAN+rVV10 at 250 °C its product mostly falls back, so its rate rests on the assumed further step, and would be higher if that is quicker.", "Its product has a HfC₈H₂₅N₄ with no bond to the face or the layer. Whether that would stay wasn't calculated."]}}, "other_reactions": [{"equation": "O–H* + Hf(NMe₂)₄ → O–Hf(NMe₂)₃* + HNMe₂", "doubts": ["Some of these results are doubtful; see the notes after them."], "notes_on_the_results": {"doubts": ["The search drew one of the face's own O atoms 2.1 Å up in the products, and the energies include that. No barrier to that was calculated.", "Other bonds changed too, or an inhibitor was pushed up, and the energies include that."]}}, {"equation": "O–[C₃H₉Si]* + Hf(NMe₂)₄ → O–Hf(NMe₂)₃* + [C₃H₉Si]NMe₂, where the inhibitor's group is in square brackets", "doubts": ["Some of these results are doubtful; see the notes after them."], "notes_on_the_results": {"doubts": ["Its saddle wasn't followed down to the reactants and the products.", "Other bonds changed too, or an inhibitor was pushed up, and the energies include that."]}}]}}, "precursor_on_a_layer_with_one_molecule_missing": {"W₂N(001)": {"note": "These take the layer as given, though r²SCAN+rVV10 doesn't show it to stay at 250 or 350 °C.", "cell": "1.46 nm², with 138 atoms in the slab and its layer, 2×2 k-points and a cutoff of 510 eV", "not_searched": ["No further reaction was searched, since in the learned potential the precursor reacts freely with the face itself."], "whole_molecule": {"held_by": "bonding of its N to the face's W", "shortest_distances_Å": {"its N to the face's W": 2.34}, "height_of_its_Hf_above_the_undisturbed_layer's_highest_heavy_atom_Å": -0.8, "bader_charge_of_the_bound_molecule_e": -0.1, "binding_energy_eV": {"r²SCAN+rVV10": -1.16, "rev-vdW-DF2": -0.68, "optB88-vdW": -0.94, "spread": "0.48 eV (41%)"}, "vibrations": "estimated", "desorption": {"log10_prefactor_per_second_at_250_C": 23.1, "log10_rate_constant_per_second": {"r²SCAN+rVV10": [9.7, 12.3, "at once"], "rev-vdW-DF2": ["at once", "at once", "at once"], "optB88-vdW": [12.3, "at once", "at once"]}}}, "fastest_reaction_by_r²SCAN+rVV10_at_250_C": {"equation": "Hf(NMe₂)₄ → C₈H₂₃HfN₄* + H*, by C–H scission, on the face's metal atoms", "sort": "scission of one of its C–H bonds on the face's metal atoms", "lengths_at_its_top_Å": {"C–H, parting": 1.37}, "reaction_energy_eV": {"r²SCAN+rVV10": -2.39, "rev-vdW-DF2": -1.78, "optB88-vdW": -2.11, "spread": "0.61 eV (26%)"}, "vibrations": "estimated", "log10_prefactor_per_second_at_250_C": 13.2}}, "HfO₂": {"note": "These take the layer as given, though r²SCAN+rVV10 doesn't show it to stay at 350 °C.", "cell": "1.19 nm², with 129 atoms in the slab and its layer, 1×1 k-points and a cutoff of 540 eV", "not_searched": ["The clean face's reaction Hf(NMe₂)₄ → Hf(NMe₂)₃* + NMe₂* wasn't searched here."], "whole_molecule": {"held_by": "no bond or hydrogen bond, going by distances", "shortest_distances_Å": {"its H to the face's Hf": 2.69}, "height_of_its_Hf_above_the_undisturbed_layer's_highest_heavy_atom_Å": 0.2, "bader_charge_of_the_bound_molecule_e": 0.01, "binding_energy_eV": {"r²SCAN+rVV10": -1.04, "rev-vdW-DF2": -0.9, "optB88-vdW": -1.33, "HSE06-D3(BJ)": -1.25, "ωB97M-V": -1.15, "spread": "0.43 eV (41%)"}, "vibrations": "estimated", "desorption": {"log10_prefactor_per_second_at_250_C": 19.1, "log10_rate_constant_per_second": {"r²SCAN+rVV10": [8.1, 10.2, 11.6], "rev-vdW-DF2": [9.7, 11.5, 12.7], "optB88-vdW": [4.6, 7.4, 9.3], "HSE06-D3(BJ)": [5.6, 8.2, 9.9], "ωB97M-V": [6.8, 9.1, 10.7], "spread": [5.1, 4.1, 3.4]}}}, "other_reactions": [{"doubts": ["Its top is a structure with a sum of its reacting bonds' lengths held where, in DFT's own scan along that, the force on its spring changed sign.", "Some of these results are doubtful; see the notes after them."], "notes_on_the_results": {"doubts": ["Its top is a constrained structure, and no saddle.", "Other bonds changed too, or an inhibitor was pushed up, and the energies include that."]}}]}}, "comparison": {"about": "These are calculated steps on ideal slabs, and no forecast of whether or where a film grows, even where the methods agree. A rule that we built on such steps called 22 of 50 published cases of selective deposition rightly (44%), where always saying “no selectivity” gets 25. What follows comes from the same states as the rates above. The precursor's uptake is how often an empty site gains it for at least a second. Where the bound molecule stays that long, every collision is assumed to count, less any that a calculated saddle before that state turns back. Otherwise it's the collisions times the chance of its likeliest reaction that leaves its central atom there. It has a range where a product can fall back or carry that atom off, or where the whole molecule, if it ignored its neighbours, would fill most sites but leaves within a second, as the further step that uses that state up takes a second or no time. Where r²SCAN+rVV10 has a by-product leave within that second, its calculated exit is the further step, and gives no range. By our own criterion the inhibitor stays where a lone molecule takes the layer's form within 100 s at 100 Pa, and then can't return to the gas within a second. A form that loses an H to a metal, or an acidic one to a bare metallic nitride's N or a metal's adsorbed O (whose hop to the metal is assumed), stays instead unless it's over 0.2 eV uphill in free energy, with that H adsorbed or gone as H₂ at 0.1 Pa, and always where we lack the H's energy. The layer is then taken to be complete, unless heat removes one of its molecules, or takes one over the top of a scission on a metal (other than a β hydrogen's), within a second, which may only thin it, and the precursor then has no rate. Nor has it where a form that wouldn't last crosses such a top, or loses one of two fragments other than H, sooner than it returns to the gas. Otherwise, where no form stays the surface is taken to be clean, though a few molecules may still break there, and where only another form does, whose layer wasn't calculated, the precursor has no rate. A layer is full by our own cut-off on what a further molecule gains, and a missing molecule's site is as it was before the inhibitor came. Further bonds, cross-links and reactions of a molecule's leftover ligands are left out, and only a few sorts of loss were searched. A form that has given off a by-product is assumed not to return, though on a hydroxylated oxide it might, by taking a neighbouring OH's proton.", "the_inhibitor's_fate": {"W₂N(001)": {"note": "These leave out a possible way of decomposing, which wasn't searched.", "r²SCAN+rVV10": ["stays", "thins or decomposes", "thins or decomposes"], "rev-vdW-DF2": ["stays", "thins or decomposes", "thins or decomposes"], "optB88-vdW": ["stays", "stays", "thins or decomposes"]}, "HfO₂": {"r²SCAN+rVV10": ["stays", "stays", "thins or decomposes"], "rev-vdW-DF2": ["stays", "stays", "thins or decomposes"], "optB88-vdW": ["stays", "stays", "thins or decomposes"], "HSE06-D3(BJ)": ["stays", "stays", "thins or decomposes"], "ωB97M-V": ["stays", "stays", "stays"]}}, "log10_of_the_precursor's_uptake_on_W₂N(001)_over_that_on_HfO₂": {"without the inhibitor": {"r²SCAN+rVV10": [0.0, 0.0, 0.0], "rev-vdW-DF2": [0.0, 0.0, 0.2], "optB88-vdW": [0.0, 0.0, 0.0], "spread": [0.0, 0.0, 0.2]}}, "at_250_C": {"the inhibitor": "By r²SCAN+rVV10, on W₂N(001) the inhibitor thins or decomposes, and on HfO₂ it stays. On W₂N(001) heat breaks up a better-held molecule of the layer in very roughly 10^-1 s (C₅H₁₄NSi* → CH₂* + C₄H₁₂NSi*, +0.8 eV), though its fragments may rejoin. What that leaves can differ from the calculated gap. On HfO₂ heat removes a better-held molecule of the layer in about 10^3 s (C₃H₉OSi* + H* → C₃H₁₀OSi, +2.3 eV). What that leaves can differ from the calculated gap. On HfO₂ H₂O removes a better-held molecule of the layer in about 10^-1 s (C₃H₉OSi* + H₂O → C₃H₁₀OSi + OH*, +0.5 eV). What that leaves can differ from the calculated gap. On HfO₂ one more molecule would still lower the free energy, by about 0.8 eV, so a real layer is probably denser, and may block better. By optB88-vdW, on W₂N(001) it stays. The film's own surface is like HfO₂, so in this model further doses of the inhibitor would fare on the film as they do there.", "without the inhibitor": "By r²SCAN+rVV10, on W₂N(001) the precursor binds by 4.9 eV and stays, and is assumed to be taken up at every collision, which is an upper limit, as any barrier on its way in is left out. On HfO₂ the precursor is taken up by reacting (O–H* + Hf(NMe₂)₄ → O–Hf(NMe₂)₃* + HNMe₂), at about 10^4 s⁻¹. Its calculated uptake is within tenfold on the two by all 3 methods. It's over 1 s⁻¹ on both by all 3 methods."}}, "run_times": {"about": "Measured hours of all the calculations that this pair draws on, most of which other records share. A card is a GPU.", "programs": ["dft", "dft", "PET-MAD-S 1.6.0", "dft-python", "simple-dftd3 1.7"], "r²SCAN+rVV10": {"core_hours": 4345.57}, "rev-vdW-DF2": {"core_hours": 170.1}, "optB88-vdW": {"core_hours": 172.76}, "HSE06-D3(BJ)": {"core_hours": 12.44, "card_hours": 0.41}, "ωB97M-V": {"core_hours": 35.39, "card_hours": 0.89}, "searches, and other runs": {"core_hours": 789.02, "card_hours": 0.34}}}